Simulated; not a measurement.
{"formula": "SrSi7P10", "space_group": "P1", "property": "point defect", "of": {"defect": "As on Si's site", "site": ["Si", "1a", 0.4197, 0.2963, 0.7406]}, "method": {"name": "DD-RSH-CAM supercell at one k-point, with the atoms held where r²SCAN left them after a search in PBEsol, and corrected for its size", "program": "VASP 6.6.1, with our DFT code for the band gap and the permittivities, and pydefect 0.10.1 for the correction", "known_error": "Seventeen donors' levels were 0.19 eV from measured ones on average, but the six deeper than 0.1 eV were 0.4 off and the worst 1.7."}, "notes": ["Only the nearest neighbours are listed, so longer bonds may be left out."], "caution": "Some of these results are doubtful; see the notes after them.", "values": {"host_band_gap_eV": 1.36, "stable_charges": [1, 0], "transition_levels": [{"charges": "+1/0", "above_valence_band_eV": null, "below_conduction_band_eV": null}]}, "structure": {"cell": {"a": 6.185, "b": 8.095, "c": 8.193, "alpha": 106.77, "beta": 99.14, "gamma": 105.19}, "sites": [["Sr", "1a", -0.0001, 0.0031, 0.0009], ["Si", "1a", 0.0431, 0.8233, 0.4481], ["Si", "1a", 0.2342, 0.5837, 0.0865], ["Si", "1a", 0.4197, 0.2963, 0.7406], ["Si", "1a", 0.4875, 0.6384, 0.5226], ["Si", "1a", 0.5702, 0.0096, 0.363], ["Si", "1a", 0.6662, 0.3803, 0.1713], ["Si", "1a", 0.9501, 0.4617, 0.6196], ["P", "1a", 0.1027, 0.3513, 0.8182], ["P", "1a", 0.2136, 0.7252, 0.6468], ["P", "1a", 0.28, 0.092, 0.4569], ["P", "1a", 0.3508, 0.4269, 0.2509], ["P", "1a", 0.443, 0.8462, 0.081], ["P", "1a", 0.5452, 0.1608, 0.9139], ["P", "1a", 0.6722, 0.5546, 0.7285], ["P", "1a", 0.7579, 0.9046, 0.5586], ["P", "1a", 0.8392, 0.2518, 0.3473], ["P", "1a", 0.9161, 0.6389, 0.1644]], "relaxed_in": "r²SCAN", "starting_structure": "a calculated one from the Open Quantum Materials Database"}, "ground_state": {"method": "r²SCAN", "program": "our DFT code", "energy_above_hull_meV_per_atom": 0, "magnetic_order": "none"}, "notes_on_the_results": {"notes": ["Charges from +1 to −1 were calculated, in a supercell of 54 atoms whose images lie 9.5 Å apart. There, at one mean-value k-point, away from Γ, VASP relaxed twelve defect structures with PBEsol, and then, with r²SCAN, the best at each charge that the defect held. A relaxation stops, often at its first step in the second functional, once it is predicted to gain under 4 meV more in the first or 8 meV in the second, and that gain is counted. One that runs out of steps may have up to 50 meV left. The size correction (after Kumagai and Oba) uses a static permittivity of 14.8 to 19.0 by axis. Of three sites it is on the one that is lowest at a charge of +1, by 0.20 and 0.40 eV in PBEsol. Its other charges were started only there, and on another site its levels may differ. Of the seven sites that Si has, only three were calculated.", "VASP then ran DD-RSH-CAM on three of the defect's structures and on the perfect cell, with the atoms held. Those are the states that were stable in r²SCAN or might become so, and the hybrid hasn't tested any other charge. The valence-band top is the perfect cell's highest level, moved by r²SCAN's step from its k-point to the true top, and the gap of 1.4 eV is DD-RSH-CAM's by our DFT code. DD-RSH-CAM's share of exact exchange falls from 100% at short range to 10% at long range, which is the inverse of the crystal's electronic permittivity, and is half way between at 0.4 Å.", "A carrier is widely spread in the hybrid. In so small a cell its exchange with itself and the size correction then make its level too deep, so that isn't settled.", "A charge of −1 isn't counted, since its last carriers are probably the band's own, which only so small a cell holds near the defect.", "As the Fermi level rises through the gap, the defect's charge seems to go from +1 to 0, then −1. (+1/0) isn't settled, and came out 1.14 eV above the valence-band top and 0.22 eV below the conduction-band bottom. (0/−1) isn't settled, and came out 1.18 eV above the valence-band top and 0.18 eV below the conduction-band bottom.", "Counting from the valence-band top, the study from r²SCAN's energies, in HSE06's gap of 1.4 eV, has (+1/0) at 1.16 eV. That puts (+1/0) 0.20 eV below HSE06's conduction-band bottom.", "At a charge of +1, it has 4 P at 2.36 to 2.63 Å, where Si had 4 P at 2.19 to 2.30 Å, and one P atom has moved 0.7 Å away from the defect's site. At a charge of 0, with one unpaired electron and 57% of the atoms' spin on three P and one As, it has 4 P at 2.38 to 2.51 Å, where Si had 4 P at 2.19 to 2.30 Å. At a charge of −1, it has 4 P at 2.40 to 2.61 Å, where Si had 4 P at 2.19 to 2.30 Å.", "At a charge of 0 and −1 a carrier has a wide orbital, which in so small a cell gains up to 0.18 eV too much by exchange with itself, so it may be bound that much less.", "The remaining notes are on the crystal's structure and ground state.", "At its size, the gap in r²SCAN is typically 20 to 40% too narrow, by our tests, and can be under half the real one."]}, "run_times": {"this_property": ["Our DFT code, r²SCAN DFPT permittivity and Born charges with their ground state (18 atoms, 80 k-points, further k-points of its own for the field's response): 1.7 min on 16 vCPUs (AMD EPYC).", "Our DFT code, RPA@r²SCAN dielectric matrix at one q-point with its ground state (18 atoms, 2 k-points, 1,529 empty bands, 150 eV screening cutoff): 50 s on 16 vCPUs (AMD EPYC).", "Our DFT code, DD-RSH-CAM single point (18 atoms, 45 k-points): 3.1 min on 32 vCPUs (AMD EPYC).", "Our DFT code, DD-RSH-CAM's screened stand-in single point with band energies (18 atoms, 45 k-points, bands at 5 k-points): 4.0 min on 32 vCPUs (AMD EPYC).", "Our DFT code, r²SCAN single point (18 atoms, 36 k-points): 31 s on 4 vCPUs (AMD EPYC).", "Our DFT code, HSE06 single point with band energies (18 atoms, 45 k-points, bands at 5 k-points): 3.4 min on 32 vCPUs (AMD EPYC).", "Our DFT code, r²SCAN single point with band energies (18 atoms, 60 k-points, bands at 4 k-points): 13 s on 16 vCPUs (AMD EPYC).", "Our DFT code, r²SCAN DFPT Γ-point phonons, permittivity and Born charges with their ground state (18 atoms, 80 k-points, further k-points of its own for the field's response): 3.3 min on 16 vCPUs (AMD EPYC).", "pydefect, finite-size charge corrections, 13 runs: 2 to 3 s each on 4 vCPUs, summing to 29 s.", "Its runs, timed or not, include those on the perfect crystal, and the semilocal search for the defect's structures."]}}